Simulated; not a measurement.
{"formula": "Ga3Sn4", "space_group": "C2/m", "property": "Mössbauer parameters", "of": {"nucleus": "119Sn"}, "method": {"name": "r²SCAN", "program": "dft", "known_error": "In our tests its isomer shifts missed 27 measured ones by 0.12 mm/s on average, and its splittings were typically a quarter off, and too large for tin(II)."}, "notes": ["The parameters are for atoms at rest. Velocities are for the γ ray of 23.87 keV. The splitting has the sign of eQVzz, for the excited level's tabulated quadrupole moment Q of −132 mb (Stone, IAEA, INDC(NDS)-0833, 2021). A site's number counts its element's sites in the structure's order.", "The isomer shift is against CaSnO₃ or SnO₂, from the density at the nucleus by a straight line that is fitted to the measured shifts of 27 sites. How well it ranks similar crystals hasn't been tested.", "Spin–orbit coupling is left out, which can move the gradients at and beside Sn. In our tests it moved some heavy elements' by next to nothing, and Bi's in Bi₂Se₃ by over half.", "The remaining notes are on the crystal's structure and ground state.", "r²SCAN puts grey tin, the reference for Sn, about 0.1 eV per atom too far below white tin, the metal (against the real difference in Mehl et al., arXiv:2010.07168). So a metal's formation energy can be about 0.1 eV too high for each Sn atom, as our fit to measured intermetallics also finds, with a wide scatter. That changes its energy above the hull only where elemental Sn is a competing phase."], "caution": "Some of these results are doubtful; see the notes after them.", "structure": {"cell": {"a": 7.113, "b": 4.105, "c": 11.816, "beta": 101.84}, "sites": [["Ga", "2a", 0, 0, 0], ["Ga", "4i", 0.1495, 0, 0.4481], ["Sn", "4i", 0.2878, 0, 0.8628], ["Sn", "4i", 0.436, 0, 0.307]], "relaxed_in": "r²SCAN", "starting_structure": "a calculated one from the Alexandria database"}, "values": {"sites": {"Sn1": {"isomer_shift_mm_per_s": 2.47, "quadrupole_splitting_mm_per_s": 0.09, "Vzz_1e21_V_per_m2": -1.14, "asymmetry": 0.16, "Vzz_axis": "at 55° to its shortest bond (to Ga)"}, "Sn2": {"isomer_shift_mm_per_s": 2.54, "quadrupole_splitting_mm_per_s": -0.04}}, "mean_isomer_shift_mm_per_s": 2.5}, "ground_state": {"method": "r²SCAN", "program": "dft", "energy_above_hull_meV_per_atom": 147, "magnetic_order": "none"}, "notes_on_the_results": {"notes": ["At Sn1, a coarser mesh of k-points changes the quadrupole splitting by 0.02 mm/s.", "At Sn2, a coarser mesh of k-points changes the quadrupole splitting by 0.02 mm/s.", "So its gradient, in 10²¹ V/m², isn't given as a value: Vzz = +0.42 at 54° to its shortest bond (to Ga) and η = 0.41.", "By Löwdin's projections, Sn1's valence shell holds 1.45 s and 2.37 p electrons, of which the p orbital along the axis of Vzz holds 0.80 electrons, and the two across it 0.79 each on average; Sn2's valence shell holds 1.47 s and 2.31 p electrons, of which the p orbital along the axis of Vzz holds 0.76 electrons, and the two across it 0.78 each on average. These counts move charge from anions to cations, so they compare only between sites with like neighbours, and to about 0.03 electron. In our tests an imbalance of under 0.2 electron followed the gradient poorly. In a few test crystals an s electron was worth about +3.6 mm/s of shift, and a p electron −0.4.", "The remaining notes are on the crystal's structure and ground state.", "The crystal's structure is within 0.1 Å of space group R-3m."]}, "run_times": {"this_property": ["r²SCAN single point with electric field gradients, 2 runs (7 atoms): 22 s (1,215 k-points) and 39 s (2,400 k-points) on 16 vCPUs (Intel Xeon).", "r²SCAN single point (7 atoms, 576 k-points): 9 s on 16 vCPUs (AMD EPYC).", "Together these used 19 vCPU-minutes."]}}